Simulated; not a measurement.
{"formula": "YB2C2", "space_group": "P4/mbm", "property": "Seebeck coefficient against doping and temperature", "of": {"carriers": "electrons"}, "method": {"name": "Boltzmann equation at a constant relaxation time, on r²SCAN's bands with spin–orbit coupling", "program": "The DFT code and BoltzTraP2 26.3.1", "known_error": "In our tests on six undoped semimetals at 300 K, it had the wrong sign in four, and missed the measured coefficients by 9 to 177 μV/K. In later tests with the DFT code on ScAs and WSi₂, whose bands overlap by over 1 eV, it had the right signs, and missed their small coefficients by up to 7 μV/K. Our only test on a doped crystal whose bands overlap by over 0.1 eV in r²SCAN was Cu₃SbSe₄, which is really a semiconductor, and there it missed measured coefficients by up to 340 μV/K."}, "notes": ["Each mass is that of one parabolic band with as many electrons and the same conductivity or Seebeck coefficient. Those are of the electrons alone, and count the undoped crystal's own among them.", "The values without an axis are for grains of all orientations side by side.", "While one sign of carrier conducts, the coefficient depends on how the relaxation time changes with energy, and not on its length. The second set of values has scattering in proportion to the density of states, which in doped crystals missed measurements by more, nearly always falling short, and sometimes had the wrong sign. Among undoped semimetals it had the measured sign in CoSi, NbP, NbAs, TaAs and ScAs, but on r²SCAN's bands not in Fe₂VAl.", "Doping only moves the Fermi level in the static crystal's bands, which is crude at 10²¹ per cm³. Phonon drag and polarons are left out, and whether the crystal can be so doped or so heated isn't calculated."], "caution": "Some of these results are doubtful; see the notes after them.", "structure": {"cell": {"a": 5.336, "c": 3.578}, "sites": [["Y", "2a", 0, 0, 0], ["B", "4h", 0.1366, 0.6366, 0.5], ["C", "4h", 0.338, 0.838, 0.5]], "relaxed_in": "r²SCAN", "starting_structure": "a calculated one from the Materials Project"}, "values": {"net_doping_per_cm3": [1e+18, 1e+19, 1e+20, 1e+21], "seebeck_coefficient_microvolt_per_K": {"300 K": [-5, -5, -5, -4], "600 K": [-10, -10, -9, -8], "900 K": [-13, -13, -13, -12]}, "seebeck_coefficient_with_scattering_by_density_of_states_microvolt_per_K": {"300 K": [-4, -4, -4, -3], "600 K": [-4, -4, -4, -5], "900 K": [-2, -2, -2, -4]}, "seebeck_coefficient_by_axis_microvolt_per_K": {"a": {"300 K": [-2, -2, -2, -2], "600 K": [-4, -4, -4, -4], "900 K": [-6, -6, -6, -6]}, "c": {"300 K": [-10, -10, -10, -8], "600 K": [-21, -21, -20, -16], "900 K": [-28, -28, -28, -23]}}, "conductivity_over_relaxation_time_1e18_per_ohm_m_s": {"300 K": [560, 560, 560, 580], "600 K": [550, 550, 550, 570], "900 K": [550, 550, 550, 570]}, "conductivity_over_relaxation_time_by_axis_1e18_per_ohm_m_s": {"a": {"300 K": [560, 560, 560, 560], "600 K": [560, 560, 560, 560], "900 K": [550, 550, 550, 560]}, "c": {"300 K": [560, 560, 560, 600], "600 K": [550, 550, 550, 590], "900 K": [540, 540, 540, 580]}}, "undoped_seebeck_coefficient_microvolt_per_K": {"300 K": -5, "600 K": -10, "900 K": -13}, "undoped_seebeck_coefficient_with_scattering_by_density_of_states_microvolt_per_K": {"300 K": -4, "600 K": -4, "900 K": -2}, "undoped_seebeck_coefficient_by_axis_microvolt_per_K": {"a": {"300 K": -2, "600 K": -4, "900 K": -6}, "c": {"300 K": -10, "600 K": -21, "900 K": -28}}, "undoped_conductivity_over_relaxation_time_1e18_per_ohm_m_s": {"300 K": 560, "600 K": 550, "900 K": 550}, "undoped_conductivity_over_relaxation_time_by_axis_1e18_per_ohm_m_s": {"a": {"300 K": 560, "600 K": 560, "900 K": 550}, "c": {"300 K": 560, "600 K": 550, "900 K": 540}}, "undoped_carriers_of_each_sign_per_cm3": {"300 K": 3.4e+21, "600 K": 3.4e+21, "900 K": 3.5e+21}, "fermi_level_above_the_conduction_band_bottom_eV": {"300 K": [1.45, 1.45, 1.45, 1.5], "600 K": [1.45, 1.45, 1.45, 1.5], "900 K": [1.44, 1.44, 1.45, 1.5]}, "conductivity_mass_in_electron_masses": {"300 K": [0.3, 0.3, 0.3, 0.32], "600 K": [0.31, 0.31, 0.31, 0.32], "900 K": [0.31, 0.31, 0.31, 0.33]}, "seebeck_mass_in_electron_masses": {"300 K": [0.95, 0.94, 0.94, 0.9], "600 K": [0.96, 0.96, 0.96, 0.93], "900 K": [0.94, 0.94, 0.94, 0.93]}, "highest_power_factor_over_relaxation_time_1e10_W_per_m_K2_s": {"300 K": 1.2, "600 K": 5.1, "900 K": 9.9}, "doping_at_that_power_factor_per_cm3": {"300 K": 1e+17, "600 K": 1e+17, "900 K": 1e+17}, "seebeck_coefficient_at_that_power_factor_microvolt_per_K": {"300 K": -5, "600 K": -10, "900 K": -13}, "overlap_of_these_bands_eV": 2.25}, "ground_state": {"method": "r²SCAN", "program": "dft", "energy_above_hull_meV_per_atom": 0, "magnetic_order": "none"}, "notes_on_the_results": {"notes": ["The undoped crystal's own electrons and holes change the coefficient by 10 μV/K or more up to 10²⁰ per cm³ at 300 K, up to 10²¹ at 600 K and up to 10²¹ at 900 K, and the second set's often at heavier doping and lower temperature too. Those values hang on the overlap, and on giving electrons and holes the same relaxation time. r²SCAN can close a real gap. HSE06 gives these bands no gap.", "The bands have an overlap of 2.25 eV, against an overlap of 2.22 eV without spin–orbit coupling. A narrow gap or an overlap can change much with the method, and these results with it.", "Within 0.3 eV of their bottom, the conduction bands have minima at R (2 valleys). Valleys with a barrier of under 15 meV between them count as one.", "BoltzTraP2 interpolated the bands from 784 k-points that symmetry leaves distinct, and misses further points in and around the overlap by about 8 meV.", "If the real crystal has a gap, even HSE06 may leave it too narrow or closed, since the structure was relaxed without one, which can move the bonds that set it.", "The undoped values hang on the overlap, and the coefficient above all on the assumption that electrons and holes have the same relaxation time.", "The highest power factor is sought among the dopings of 10¹⁷ to 10²¹ per cm³ that give the coefficient the carriers' own sign, and leave the Fermi level within 0.5 eV of the overlap. At 300, 600 and 900 K it is still rising at one of those limits. At 300, 600 and 900 K its coefficient is under 100 μV/K in size, so the carriers' own conduction of heat would leave a poor thermoelectric."]}, "run_times": {"this_property": ["r²SCAN+SOC single point with band energies, 4 runs (10 atoms, 504 k-points): from 9 s (bands at 48 k-points) to 21 s (bands at 254 k-points) on 16 vCPUs (AMD EPYC), summing to 67 s.", "BoltzTraP2, band interpolation and Boltzmann transport (10 atoms, 8 bands, 784 irreducible k-points): 29 s on 4 vCPUs (AMD EPYC).", "BoltzTraP2, band interpolation and search for valleys (10 atoms, 8 bands, 784 irreducible k-points): 23 s on 4 vCPUs (AMD EPYC).", "Together these used 21 vCPU-minutes."]}}